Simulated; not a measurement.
{"formula": "V2O5", "space_group": "P1", "property": "one free layer's structure and bands, and the energy to peel it off the crystal", "method": {"name": "r²SCAN+rVV10, with HSE06 for the gap that is marked so", "program": "dft", "known_error": "In our tests its exfoliation energies lay within the wide scatter of measurements for three crystals and 35% under the one measurement for a fourth, the gaps of 11 monolayers were on average a fifth narrower than tunnelling spectra give on a substrate (which itself narrows them), and the ionisation energies of three dichalcogenides were within 0.15 eV of the usual values on a substrate, so that with the narrow gaps their affinities came out 0.4 to 0.6 eV too large, while wide-gap BN's ionisation energy was 1.5 eV too small. Those tests were all without HSE06."}, "notes": ["Here k is in the reciprocal vectors of the layer's cell.", "The layer is polar, so its ionisation energies and affinities are for its lower face and then its upper one, by the heights in its structure.", "The layer's values leave out spin–orbit coupling.", "The shortest contact between the crystal's layers is O–O.", "The layer was relaxed with about 14 Å of vacuum between its images, keeping its symmetry, and wasn't tested for distortions or unstable vibrations. Its cell is converged to about 0.3% by its stress, with any steps made between relaxations in fixed cells.", "The space group and the ground state are the bulk crystal's, as are the sizes of the errors in the later notes, though their warnings about the method hold for the layer too.", "The remaining notes are on the crystal's structure and ground state.", "In our tests on thirteen oxides of pentavalent V, the gap in r²SCAN was from 13% narrower than the measured one to 30% wider, and more often wider."], "caution": "Some of these results are doubtful; see the notes after them.", "values": {"exfoliation_energy_meV_per_Å2": 18.6, "exfoliation_energy_meV_per_atom": 61, "layer_band_gap_eV": 2.77, "layer_gap_is_direct": false, "layer_least_direct_gap_eV": 2.98, "layer_valence_top_at": "Γ", "layer_conduction_bottom_at": "k = (0, 0.5)", "layer_band_gap_hse06_eV": 3.9, "layer_ionisation_energy_eV": [8.76, 9.12], "layer_electron_affinity_eV": [5.99, 6.36], "layer_step_in_vacuum_level_eV": 0.37, "layer_magnetic_order": "none", "layer_thickness_between_outermost_nuclei_Å": 2.42, "layer_strain_when_freed_percent": {"least": -1.7, "greatest": 1.5}, "layer_spacing_in_the_crystal_Å": 4.01, "shortest_contact_between_layers_Å": 2.77}, "structure": {"free_layer": {"layer_group_in_its_standard_setting": "p1", "cell": {"a": 4.928, "b": 5.157, "gamma": 115.62}, "columns": ["element", "x", "y", "height_Å"], "atoms": [["V", 0.0009, 0.0153, -0.321], ["V", 0.2327, 0.5898, 0.053], ["O", 0.9906, 0.2901, -1.209], ["O", 0.1653, 0.8361, -1.201], ["O", 0.6228, 0.8024, 0.16], ["O", 0.2363, 0.2533, 0.815], ["O", 0.0608, 0.6688, 1.209]], "relaxed_in": "r²SCAN+rVV10"}, "bulk_crystal": {"cell": {"a": 4.767, "b": 4.918, "c": 5.181, "alpha": 97.99, "beta": 113.46, "gamma": 116.41}, "sites": [["V", "1a", 0, 0, 0], ["V", "1a", 0.3587, 0.642, 0.4557], ["O", "1a", 0.0631, 0.3074, 0.4459], ["O", "1a", 0.1478, 0.8188, 0.2514], ["O", "1a", 0.3292, 0.3987, 0.1058], ["O", "1a", 0.5678, 0.9308, 0.852], ["O", "1a", 0.856, 0.7532, 0.651]], "relaxed_in": "r²SCAN+rVV10", "starting_structure": "a calculated one from the Open Quantum Materials Database"}}, "ground_state": {"method": "r²SCAN+rVV10", "program": "dft", "energy_above_hull_meV_per_atom": 105, "magnetic_order": "none"}, "notes_on_the_results": {"notes": ["Where the edges lie is less sure than the gap, since other valleys may come close.", "In HSE06, by the DFT code, at the same positions and without spin–orbit coupling or a dipole correction, the layer's gap is 3.90 eV, indirect by 0.22 eV. The crystal's gap in HSE06 is 3.78 eV.", "The remaining notes are on the crystal's structure and ground state.", "The crystal lies 105 meV per atom above another structure of this formula, one from our own calculations in space group P4/n.", "Another structure of this formula, a measured one (COD 2020756) in space group Pmmn, lies 92 meV per atom below the crystal."]}, "run_times": {"this_property": ["r²SCAN+rVV10 single point, 5 runs (7 atoms): from 11 s to 12 s (both of those: 175 k-points) on 4 vCPUs (AMD EPYC), summing to 56 s.", "r²SCAN+rVV10 relaxation in a fixed cell, 5 runs (7 atoms, 25 k-points, cell with vacuum, 6 steps): 9 to 10 s each on 16 vCPUs (AMD EPYC), summing to 48 s.", "r²SCAN+rVV10 single point with band energies, 2 runs (7 atoms, 25 k-points, cell with vacuum): 11 s (bands at 68 k-points) and 16 s (bands at 99 k-points) on 16 vCPUs (AMD EPYC).", "HSE06 single point with band energies, 2 runs (7 atoms): 17 s (5×5×5 k-mesh, bands at 8 k-points) and 18 s (30 k-points, bands at 7 k-points) on 16 vCPUs (AMD EPYC).", "Together these used 33 vCPU-minutes."]}}